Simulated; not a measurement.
{"formula": "Cs2AgBiBr6", "space_group": "Fm-3m", "property": "the elastic constants, and the bulk, shear and Young's moduli", "method": {"name": "small strains, starting from the crystal as relaxed in PBEsol", "program": "our DFT code", "run_in": "PBEsol", "as_run": ["Our DFT code strained the relaxed crystal, in PBEsol."], "in_general": "The cell is strained slightly along each independent direction, its atoms are relaxed, and the elastic constants are read from the stresses, in the ground state's own method and magnetic order. The moduli are Hill's means for a dense polycrystal at 0 K. They say how a perfect crystal gives at first, and nothing of when it yields or breaks. Our DFT code, VASP or ABINIT gives the forces and stresses, and our own scripts fit the constants to them. Outside our DFT code they also relax the atoms, and they correct VASP's stress for its cutoff."}, "notes": ["Our DFT code strained the relaxed crystal, in PBEsol."], "structure": {"cell": {"a": 11.188}, "sites": [["Cs", "8c", 0.25, 0.25, 0.25], ["Ag", "4a", 0, 0, 0], ["Bi", "4b", 0.5, 0.5, 0.5], ["Br", "24e", 0.2461, 0, 0]], "relaxed_in": "PBEsol", "starting_structure": "a calculated one from the Materials Project"}, "values": {"bulk_modulus_in_GPa": 27, "shear_modulus_in_GPa": 9, "Young's_modulus_in_GPa": 25}, "notes_on_the_results": {"notes": ["Elastic constants in GPa (atoms relaxed under strains of about 1%): C₁₁ = 45.6, C₁₂ = 17.2, C₄₄ = 7.2.", "A polycrystal, by Hill's mean: bulk modulus 26.7 GPa, shear modulus 9.5 GPa, Young's modulus 25.5 GPa, Poisson's ratio 0.34."]}, "run_times": {"this_calculation": ["Our DFT code, PBEsol relaxation in a fixed cell for the elastic constants, 3 runs (10 atoms, 4×4×4 k-mesh): from 11 s (2 steps) to 62 s (3 steps) on 4 vCPUs (Intel Xeon), summing to 2.2 min."]}}